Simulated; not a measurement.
{"material": "Hf0.5Zr0.5O2 with Er on 12.5% of the cation sites and compensating vacancies on 3.12% of the O sites, stress-free", "wanted": "its permittivity, stiffness and piezoelectric constants", "series": ["Hf0.5Zr0.5O2 with 4 X on cation sites and 2 anion vacancies, in a cell of 32 formula units, stress-free: the element X changes", "Hf0.5Zr0.5O2 with 2n Er on cation sites and n anion vacancies, in a cell of 32 formula units, stress-free: the number n changes", "Fluorite oxides with 4 Er on cation sites and 2 anion vacancies, in a cell of 32 formula units, stress-free: the host changes"], "method": "Plane-wave PAW DFT in our DFT code, at 0 K, in a neutral periodic cell of 32 formula units, Hf14Zr14Er4O62, with a smooth cutoff centred at 570 eV (510 in HSE06). Structures were searched with the learned potential PET-MAD, and relaxed on the forces of r²SCAN+rVV10. The cations are in one fixed quasi-random arrangement. Vacancies and guest anions are on the lowest sites that a search of each stress-free phase found. The search for the tetragonal phase leans against forms in which Hf and Zr lose their eighth bond, so such a form can lie lower. The cell's edges are relaxed and its angles held, but for the monoclinic one. The 4f shell of Er is held in the core. Values in r²SCAN, PBEsol, LDA and HSE06 are each relaxed again in that functional, on its own lattice. Gaps are between the last filled and the first empty level on four k-points that include Γ, after a search for lower electronic states. Optical permittivities and Born charges are by perturbation theory, on k-points that our DFT code refines. The ions' harmonic response, the stiffness and the Berry phases are by finite differences on the k-point (¼, ¼, ¼), and in HSE06 on those four points.", "definitions": "Permittivities are relative and at fixed strain, stiffnesses are at fixed field, and piezoelectric constants are the proper ones. All are those of one domain, with no part from moving walls, hopping defects or a change of phase. Axes 1, 2 and 3 are x, y and z, which lie along or near each cell's a, b and c. In the polar phase a is the long axis, and c points along the polarisation as counted from the fluorite structure. The tetragonal phase has a cell like the fluorite's, and its fourfold axis is that of its largest shift, which is usually a. d33f is along c, with the plane across it clamped. A mean is a third of the trace. The effective polar frequency is that at which one vibration with all the Born charges' strength would give the ions' part of the permittivity. The shifts are means along axis 3, for a field or a strain along it, and linearity is tested only there. Coordinations are Hoppe's effective ones.", "known_errors": ["Mean errors of r²SCAN+rVV10 against measurements at room temperature, with marks that were set beforehand: monoclinic and polar fluorites' static permittivity, 17% on 4 values (mark 25%); bulk yttria-stabilised zirconia's static permittivity, 21% on 4 values (mark 20%) and 44% on 1 change with doping, which misses; doped tetragonal and cubic films' static permittivity, 41% on 6 values (mark 25%), which misses; yttria-stabilised zirconia's optical permittivity, 9% on 1 value (mark 10%).", "For HfO2 and its alloys alone, the sizes were off by these amounts: static permittivity −31 to +145% (8 values).", "For ZrO2 and its alloys alone, the sizes were off by these amounts: static permittivity −11 to +27% (6 values); optical permittivity +9% (1 value).", "Laboratories differ by up to about half on these permittivities. Stiffnesses, piezoelectric constants, strained films and uncompensated vacancies weren't checked against measurements.", "Against denser k-meshes, in one or two doped cells, the semilocal permittivities, stiffnesses and e33 moved by 0.2% at most, and the shears' e by under 2%, but the one k-point splits tetragonal HfO2's two equal principal values by up to 6%.", "In 16 polar cells VASP, along our DFT code's patterns of shifts, differed on average by 2.9% in the ions' part of ε33, 3.7% in e33 and 0.6% in C33.", "In 3 doped hafnias, the standard deviation between two or three quasi-random arrangements was 0 to 2% in the monoclinic phase's mean static permittivity, 1 to 5% in the polar one's, 18 to 39% in the tetragonal one's and 7 to 43% in e33.", "In 5 doped zirconias, the standard deviation between two or three quasi-random arrangements was 0 to 1% in the monoclinic phase's mean static permittivity, 1 to 10% in the polar one's, 2 to 7% in the tetragonal one's and 3 to 32% in e33."], "doubts": ["Some of these results are doubtful; see the notes after them."], "phases": {"polar orthorhombic (Pca2₁)": {"mean_static_permittivity": {"r²SCAN+rVV10": 24.1, "r²SCAN": 24.6, "PBEsol": 25.7, "LDA": 24.9, "HSE06": 24.0}, "static_permittivity_11_22_33": {"r²SCAN+rVV10": [20.3, 24.0, 28.0], "r²SCAN": [20.7, 24.7, 28.4], "PBEsol": [21.6, 25.8, 29.6], "LDA": [20.8, 24.9, 29.0], "HSE06": [20.1, 23.8, 28.1]}, "mean_optical_permittivity": {"r²SCAN+rVV10": 4.74, "r²SCAN": 4.72, "PBEsol": 5.15, "LDA": 5.16, "HSE06": 4.41}, "e33_C_per_m2": {"r²SCAN+rVV10": -0.71, "r²SCAN": -0.54, "PBEsol": -0.61, "LDA": -0.76, "HSE06": -0.44}, "e31_C_per_m2": {"r²SCAN+rVV10": 0.06, "r²SCAN": -0.21, "PBEsol": 0.21, "LDA": 0.61, "HSE06": -0.17}, "e32_C_per_m2": {"r²SCAN+rVV10": -1.14, "r²SCAN": -1.08, "PBEsol": -1.01, "LDA": -1.05, "HSE06": -0.99}, "e15_C_per_m2": {"r²SCAN+rVV10": 0.23, "r²SCAN": 0.16, "PBEsol": 0.24, "LDA": 0.31, "HSE06": 0.16}, "e24_C_per_m2": {"r²SCAN+rVV10": 0.75, "r²SCAN": 0.71, "PBEsol": 0.78, "LDA": 0.94, "HSE06": 0.66}, "d33_pm_per_V": {"r²SCAN+rVV10": -1.3, "r²SCAN": -0.6, "PBEsol": -1.2, "LDA": -1.9, "HSE06": -0.3}, "d31_pm_per_V": {"r²SCAN+rVV10": 2.6, "r²SCAN": 1.4, "PBEsol": 3.2, "LDA": 4.6, "HSE06": 1.4}, "d32_pm_per_V": {"r²SCAN+rVV10": -3.5, "r²SCAN": -3.2, "PBEsol": -3.5, "LDA": -3.9, "HSE06": -2.9}, "d15_pm_per_V": {"r²SCAN+rVV10": 3.8, "r²SCAN": 3.0, "PBEsol": 4.5, "LDA": 4.9, "HSE06": 3.2}, "d24_pm_per_V": {"r²SCAN+rVV10": 10.2, "r²SCAN": 9.8, "PBEsol": 11.5, "LDA": 14.4, "HSE06": 8.8}, "d33f_pm_per_V": {"r²SCAN+rVV10": -1.7, "r²SCAN": -1.23, "PBEsol": -1.45, "LDA": -1.79, "HSE06": -0.92}, "C11_C22_C33_GPa": {"r²SCAN+rVV10": [341, 384, 388], "r²SCAN": [326, 380, 384], "PBEsol": [324, 369, 373], "LDA": [354, 395, 397], "HSE06": [318, 387, 391]}, "C23_C13_C12_GPa": {"r²SCAN+rVV10": [134, 118, 148], "r²SCAN": [131, 108, 138], "PBEsol": [130, 115, 142], "LDA": [143, 133, 161], "HSE06": [131, 102, 133]}, "C44_C55_C66_GPa": {"r²SCAN+rVV10": [74, 64, 100], "r²SCAN": [74, 59, 97], "PBEsol": [69, 58, 94], "LDA": [69, 68, 97], "HSE06": [76, 57, 97]}, "Hill_bulk_and_shear_moduli_GPa": {"r²SCAN+rVV10": [212, 92], "r²SCAN": [203, 90], "PBEsol": [203, 86], "LDA": [224, 91], "HSE06": [201, 90]}, "gap_eV": {"r²SCAN+rVV10": 4.18, "r²SCAN": 4.22, "PBEsol": 3.75, "LDA": 3.74, "HSE06": 5.36}, "lattice_constants_A": {"r²SCAN+rVV10": [5.252, 5.075, 5.122], "r²SCAN": [5.27, 5.087, 5.136], "PBEsol": [5.244, 5.07, 5.114], "LDA": [5.192, 5.032, 5.073], "HSE06": [5.262, 5.083, 5.13]}, "what_explains_them_in_r²SCAN+rVV10": {"volume_per_cation_site_A3": 34.13, "density_g_per_cm3": 8.266, "by_element": {"Er": {"coordination": 6.8, "bond_A": 2.279, "bader_charge_e": 2.21, "mean_born_charge_e": 3.91, "shift_against_O_pm_per_MV_per_cm": 1.12, "shift_against_O_pm_per_percent_of_strain": -1.06}, "Hf": {"coordination": 6.5, "bond_A": 2.121, "bader_charge_e": 2.72, "mean_born_charge_e": 5.16, "shift_against_O_pm_per_MV_per_cm": 1.05, "shift_against_O_pm_per_percent_of_strain": -0.63}, "Zr": {"coordination": 6.6, "bond_A": 2.142, "bader_charge_e": 2.68, "mean_born_charge_e": 5.28, "shift_against_O_pm_per_MV_per_cm": 1.03, "shift_against_O_pm_per_percent_of_strain": -0.59}, "O": {"coordination": 3.4, "bond_A": 2.144, "bader_charge_e": -1.36, "mean_born_charge_e": -2.61}}, "largest_shear_stress_that_the_held_shape_leaves_GPa": 0.8, "anions'_mean_polar_shift_A": 0.236, "vacancies'_and_guest_anions'_sites": [{"what": "anion vacancy", "bonded_sites": ["Er", "Hf", "Zr"], "nearest_dopant_A": 2.0, "nearest_vacancy_A": 5.8}, {"what": "anion vacancy", "bonded_sites": ["Hf", "Hf", "Zr"], "nearest_dopant_A": 3.5, "nearest_vacancy_A": 5.8}], "effective_polar_frequency_per_cm": 287, "ions'_part_of_the_permittivity_33": {"linear": 23.3, "between fields of ±1 MV/cm": 23.3}, "with_the_ions_clamped": {"e33_C_per_m2": 0.5, "C33_GPa": 425}, "ions'_part_of_e33_C_per_m2": {"linear": -1.22, "between strains of ±0.5%": -1.22}}}, "tetragonal (P4₂/nmc)": {"mean_static_permittivity": {"r²SCAN+rVV10": 30.9, "r²SCAN": 32.6, "PBEsol": 33.0, "LDA": 30.5, "HSE06": 31.6}, "static_permittivity's_principal_values": {"r²SCAN+rVV10": [25.2, 33.0, 34.5], "r²SCAN": [25.5, 35.7, 36.7], "PBEsol": [27.1, 34.8, 37.3], "LDA": [26.0, 31.3, 34.3], "HSE06": [24.7, 34.1, 36.1]}, "mean_optical_permittivity": {"r²SCAN+rVV10": 4.81, "r²SCAN": 4.78, "PBEsol": 5.23, "LDA": 5.25, "HSE06": 4.48}, "Hill_bulk_and_shear_moduli_GPa": {"r²SCAN+rVV10": [202, 58]}, "gap_eV": {"r²SCAN+rVV10": 4.47, "r²SCAN": 4.49, "PBEsol": 3.97, "LDA": 3.99, "HSE06": 5.69}, "lattice_constants_A": {"r²SCAN+rVV10": [5.123, 5.106, 5.13], "r²SCAN": [5.136, 5.119, 5.148], "PBEsol": [5.114, 5.098, 5.119], "LDA": [5.068, 5.054, 5.07], "HSE06": [5.128, 5.114, 5.139]}, "share_of_Hf_and_Zr_with_eight_bonds_of_those_that_vacancies_allow": {"r²SCAN+rVV10": 0.81, "r²SCAN": 0.81, "PBEsol": 0.81, "LDA": 0.81, "HSE06": 0.76}, "what_explains_them_in_r²SCAN+rVV10": {"volume_per_cation_site_A3": 33.54, "density_g_per_cm3": 8.411, "by_element": {"Er": {"coordination": 7.5, "bond_A": 2.305, "bader_charge_e": 2.23, "mean_born_charge_e": 3.95, "shift_against_O_pm_per_MV_per_cm": 0.61}, "Hf": {"coordination": 6.7, "bond_A": 2.138, "bader_charge_e": 2.73, "mean_born_charge_e": 5.23, "shift_against_O_pm_per_MV_per_cm": 0.8}, "Zr": {"coordination": 6.9, "bond_A": 2.158, "bader_charge_e": 2.69, "mean_born_charge_e": 5.37, "shift_against_O_pm_per_MV_per_cm": 0.82}, "O": {"coordination": 3.5, "bond_A": 2.164, "bader_charge_e": -1.37, "mean_born_charge_e": -2.65}}, "largest_shear_stress_that_the_held_shape_leaves_GPa": 0.8, "anions'_mean_tetragonal_shift_along_a_b_c_A": [0.1, 0.04, 0.15], "vacancies'_and_guest_anions'_sites": [{"what": "anion vacancy", "bonded_sites": ["Er", "Hf", "Hf", "Zr"], "nearest_dopant_A": 2.1, "nearest_vacancy_A": 5.7}, {"what": "anion vacancy", "bonded_sites": ["Hf", "Hf", "Zr", "Zr"], "nearest_dopant_A": 4.2, "nearest_vacancy_A": 5.7}], "effective_polar_frequency_per_cm": 249, "ions'_part_of_the_permittivity_33": {"linear": 20.4, "between fields of ±1 MV/cm": 20.5}}}, "monoclinic (P2₁/c)": {"mean_static_permittivity": {"r²SCAN+rVV10": 18.1, "r²SCAN": 18.5, "PBEsol": 18.9, "LDA": 18.0, "HSE06": 17.8}, "static_permittivity's_principal_values": {"r²SCAN+rVV10": [15.5, 18.5, 20.1], "r²SCAN": [15.9, 18.9, 20.5], "PBEsol": [16.3, 19.4, 21.1], "LDA": [15.5, 18.3, 20.1], "HSE06": [15.6, 18.1, 19.7]}, "mean_optical_permittivity": {"r²SCAN+rVV10": 4.59, "r²SCAN": 4.56, "PBEsol": 4.97, "LDA": 4.98, "HSE06": 4.26}, "Hill_bulk_and_shear_moduli_GPa": {"r²SCAN+rVV10": [185, 89]}, "gap_eV": {"r²SCAN+rVV10": 4.04, "r²SCAN": 4.08, "PBEsol": 3.58, "LDA": 3.54, "HSE06": 5.2}, "lattice_constants_A": {"r²SCAN+rVV10": [5.308, 5.155, 5.216], "r²SCAN": [5.334, 5.176, 5.22], "PBEsol": [5.309, 5.157, 5.207], "LDA": [5.257, 5.112, 5.169], "HSE06": [5.333, 5.18, 5.209]}, "what_explains_them_in_r²SCAN+rVV10": {"angles_deg": [90.0, 90.0, 98.9], "volume_per_cation_site_A3": 35.25, "density_g_per_cm3": 8.004, "by_element": {"Er": {"coordination": 6.6, "bond_A": 2.266, "bader_charge_e": 2.21, "mean_born_charge_e": 3.89, "shift_against_O_pm_per_MV_per_cm": 0.52}, "Hf": {"coordination": 6.5, "bond_A": 2.119, "bader_charge_e": 2.71, "mean_born_charge_e": 5.11, "shift_against_O_pm_per_MV_per_cm": 0.53}, "Zr": {"coordination": 6.6, "bond_A": 2.137, "bader_charge_e": 2.68, "mean_born_charge_e": 5.18, "shift_against_O_pm_per_MV_per_cm": 0.55}, "O": {"coordination": 3.4, "bond_A": 2.14, "bader_charge_e": -1.36, "mean_born_charge_e": -2.58}}, "largest_shear_stress_that_the_held_shape_leaves_GPa": 0.5, "vacancies'_and_guest_anions'_sites": [{"what": "anion vacancy", "bonded_sites": ["Er", "Hf", "Zr"], "nearest_dopant_A": 2.1, "nearest_vacancy_A": 5.5}, {"what": "anion vacancy", "bonded_sites": ["Hf", "Hf", "Zr"], "nearest_dopant_A": 3.6, "nearest_vacancy_A": 5.5}], "effective_polar_frequency_per_cm": 338, "ions'_part_of_the_permittivity_33": {"linear": 13.9, "between fields of ±1 MV/cm": 13.9}}}}, "changes": {"from": "Hf0.5Zr0.5O2, stress-free", "the polar phase's mean static permittivity": {"r²SCAN+rVV10": 1.2, "r²SCAN": 1.0, "PBEsol": 1.5, "LDA": 2.2, "HSE06": 1.3, "methods_agree_on_the_sign": "yes"}, "the polar phase's e33, in C/m²": {"r²SCAN+rVV10": 0.81, "r²SCAN": 0.83, "PBEsol": 0.83, "LDA": 0.85, "HSE06": 0.91, "methods_agree_on_the_sign": "yes"}, "the polar phase's d33 with its plane clamped, in pm/V": {"r²SCAN+rVV10": 2.18, "r²SCAN": 2.25, "PBEsol": 2.37, "LDA": 2.37, "HSE06": 2.4, "methods_agree_on_the_sign": "yes"}, "the tetragonal phase's mean static permittivity": {"r²SCAN+rVV10": -29.3, "r²SCAN": -44.7, "PBEsol": -30.4, "LDA": -15.7, "HSE06": -31.3, "methods_agree_on_the_sign": "yes"}, "the monoclinic phase's mean static permittivity": {"r²SCAN+rVV10": -0.4, "r²SCAN": -0.3, "PBEsol": -0.5, "LDA": -0.5, "HSE06": -0.3, "methods_agree_on_the_sign": "yes"}}, "r²SCAN+rVV10_structure_of_the_polar_phase": {"cell_A": [[10.505, 0.0, 0.0], [0.0, 10.151, 0.0], [0.0, 0.0, 10.244]], "fractional_positions": {"Er": "0.9853 0.9953 0.0016; 0.7624 0.4810 0.7291; 0.4986 0.4881 0.4998; 0.5138 0.2564 0.2493", "Hf": "0.9831 0.9897 0.5068; 0.0183 0.7583 0.2499; 0.9921 0.4947 0.4944; 0.0166 0.2582 0.7517; 0.7349 0.7558 0.5021; 0.7600 0.2528 0.4844; 0.4957 0.7640 0.7424; 0.5110 0.7520 0.2427; 0.4826 0.4931 0.0068; 0.5087 0.2637 0.7672; 0.2606 0.9913 0.2470; 0.2328 0.7582 0.9993; 0.2304 0.7564 0.5024; 0.2315 0.2640 0.0057", "Zr": "0.0147 0.7565 0.7548; 0.9811 0.4935 0.9973; 0.0195 0.2602 0.2496; 0.7641 0.9897 0.7517; 0.7626 0.9913 0.2615; 0.7408 0.7687 0.0174; 0.7671 0.4922 0.2502; 0.7359 0.2600 0.9998; 0.4818 0.9930 0.9987; 0.4794 0.9810 0.4801; 0.2603 0.9967 0.7496; 0.2690 0.4930 0.7508; 0.2667 0.4911 0.2531; 0.2388 0.2602 0.5033", "O": "0.8584 0.8533 0.8779; 0.8808 0.8497 0.6276; 0.8650 0.8580 0.3824; 0.8771 0.8548 0.1383; 0.9167 0.5989 0.8236; 0.8258 0.5865 0.5471; 0.9374 0.5917 0.3137; 0.8143 0.5942 0.0684; 0.8696 0.3478 0.8719; 0.8967 0.3536 0.6153; 0.8777 0.3602 0.3687; 0.8849 0.3614 0.1223; 0.9278 0.0928 0.8145; 0.8169 0.0873 0.5807; 0.9185 0.1050 0.3438; 0.8125 0.1042 0.0983; 0.6131 0.8589 0.8720; 0.6241 0.9023 0.6191; 0.6115 0.8718 0.3728; 0.6316 0.9011 0.1273; 0.6069 0.6411 0.6296; 0.6771 0.6506 0.3323; 0.5731 0.6594 0.0721; 0.6111 0.3994 0.8728; 0.6340 0.3261 0.6189; 0.6401 0.3844 0.3727; 0.6355 0.3977 0.1190; 0.6737 0.1486 0.8256; 0.6556 0.1236 0.3737; 0.5665 0.1590 0.0592; 0.3581 0.8601 0.8709; 0.3779 0.8596 0.6179; 0.3618 0.8497 0.3729; 0.3837 0.8558 0.1217; 0.4384 0.5986 0.8342; 0.3305 0.6070 0.5868; 0.4325 0.5902 0.3155; 0.3191 0.5968 0.0749; 0.3663 0.3599 0.8805; 0.3865 0.3552 0.6357; 0.3647 0.3568 0.3800; 0.3759 0.3609 0.1234; 0.4321 0.0884 0.8200; 0.3443 0.1028 0.5741; 0.4240 0.0761 0.3160; 0.3164 0.0918 0.0708; 0.1176 0.8896 0.8701; 0.1331 0.8943 0.6224; 0.1114 0.8963 0.3752; 0.1375 0.8864 0.1273; 0.1790 0.6534 0.8269; 0.0716 0.6568 0.5770; 0.1808 0.6578 0.3294; 0.0646 0.6622 0.0704; 0.1158 0.3935 0.8753; 0.1395 0.3959 0.6246; 0.1207 0.3925 0.3750; 0.1320 0.4017 0.1257; 0.1819 0.1601 0.8283; 0.0774 0.1515 0.5799; 0.1801 0.1552 0.3266; 0.0741 0.1675 0.0813"}}, "notes_on_the_results": {"doubts": ["The methods disagree widely on the polar phase's e33, in C/m²: from -0.76 to -0.44.", "In HSE06 the tetragonal cell has distorted with the cell's own period, and only 76% of the Hf and Zr that could have eight bonds keep them. That can halve its permittivity."]}, "run_times": ["one phase's search with PET-MAD, and its r²SCAN+rVV10 relaxations in our DFT code, 6 runs (94 atoms): 844 to 4,362 s each on 8 vCPUs (AMD EPYC).", "r²SCAN+rVV10 relaxations and responses to fields and strains, for 3 phases, in our DFT code (94 atoms): 4,066 s on 16 vCPUs (AMD EPYC).", "the phases relaxed again in r²SCAN, in our DFT code, with steps from PET-MAD (94 atoms): 222 s on 8 vCPUs (AMD EPYC).", "r²SCAN relaxations and responses to fields and strains, for 3 phases, in our DFT code (94 atoms): 2,261 s on 16 vCPUs (AMD EPYC).", "the phases relaxed again in PBEsol, in our DFT code, with steps from PET-MAD (94 atoms): 181 s on 8 vCPUs (AMD EPYC).", "PBEsol relaxations and responses to fields and strains, for 3 phases, in our DFT code (94 atoms): 1,488 s on 16 vCPUs (AMD EPYC).", "the phases relaxed again in LDA, in our DFT code, with steps from PET-MAD (94 atoms): 205 s on 8 vCPUs (AMD EPYC).", "LDA relaxations and responses to fields and strains, for 3 phases, in our DFT code (94 atoms): 1,356 s on 16 vCPUs (AMD EPYC).", "HSE06 relaxations and responses to fields and strains, for 3 phases, in our DFT code (94 atoms): 487 s on one H200."]}